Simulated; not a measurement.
{"property": "migration barrier of a dopant or an impurity", "host": "TiO2", "host_structure": "rutile", "guest": "Ag", "defect": "interstitial Ag", "charge": 2, "unpaired_electrons": 1, "choice_of_charge": "A rough first look in r²SCAN tried the charges +2, +1 and 0, and set aside 0, for which it had no lowest form that held its carriers. This one was taken as the lowest of the rest over part of the gap. It needn't be the stable one at a given Fermi level.", "definition": "The highest point of the lowest path that was found on which the guest can travel without end in at least one direction, counted from the defect's lowest form (a form is a relaxed local minimum), at a fixed charge and spin. As for diffusion in equilibrium, the path needn't pass through that form, though a guest that starts there has to get out of it first. The guest may take a host atom's site while that atom stays beside it (within 3.3 Å for the lowest form, unless the path has a lower one, and about 4.5 Å on the way, or 0.3 Å more in the larger cell). It leaves out the energy to form the defect, and any trapping at others.", "method": "Plane-wave PAW DFT in our DFT code, on the host's r²SCAN lattice, with the supercell fixed and all atoms free. Forms were relaxed from many starts and joined by climbing-image elastic bands, in r²SCAN at 420 eV, in 72 sites with one mean-value k-point. The search then went on from its low forms and hops in 270 sites with one mean-value k-point. In all it took 75 relaxations and 56 bands in r²SCAN. r²SCAN's barrier is from single points on the deciding structures, at 520 eV with 2×2×2 k-points. HSE06's adds to each of those the change from r²SCAN to HSE06 in the 72-site cell, where both relaxed the forms and the bands. HSE06 had no search of its own. The number of unpaired electrons was held, and a path on which it changes could be lower. A charged cell has a uniform background, and no correction, which would nearly cancel in a barrier. There is no zero-point, thermal, spin–orbit or added dispersion term.", "known_errors": "Against measured barriers of interstitials, r²SCAN missed 13 in covalent semiconductors, mostly silicon, by 0.11 eV on average (at worst 0.75 too low); 5 of H, Li and He in TiO₂, SnO₂ and In₂O₃ by 0.42 eV on average (at worst 1.15 too low); and 10 loosely measured ones, most in nitrides, by 0.43 eV on average (at worst 1.15 too low). HSE06 did about as well. None was of a halogen or in HfO₂, ZrO₂ or Al₂O₃, and a measured barrier can include trapping or be along a harder direction. The search can miss a lower form or path. A second one, with other random starts and twice the effort, moved 3 of 97 barriers by over 0.1 eV. VASP, on the same structures, came within 0.02 eV of 18 r²SCAN barriers of closed-shell defects in hosts with a gap, on average, and 0.11 at worst.", "doubts": ["Some of these results are doubtful; see the notes after them."], "migration_barrier_eV": {"r2SCAN": 0.44, "HSE06": 0.53}, "r2SCAN_barrier_is_for_travel": "along [0 0 1]", "directions": {"about": "These are r²SCAN's as relaxed, and those by extent count from form A. Directions and planes are in the conventional cell, and stand for their equivalents, which together may span more dimensions than one path does. All but the lowest had a lighter search, and so are upper bounds.", "r2SCAN_barriers_by_extent_of_travel_eV": {"along [0 0 1]": 0.43, "in all three dimensions": 0.78}}, "path": {"about": "Structures and energies here are r²SCAN's as relaxed, before the final single points, and energies count from form A. A letter stands for all of a form's copies by symmetry, and a hop may be taken either way. Up to five of the lowest forms are listed, with those on the path. Other atoms than those named may lie well off their sites.", "forms": {"A": {"r2SCAN_energy_eV": 0.0, "is": "Ag 0.9 Å from a site of Ti, with a displaced Ti atom 2.8 Å from it. Nearest to the guest are 4 O at 1.99 to 2.32 Å."}, "B": {"r2SCAN_energy_eV": 0.05, "is": "Ag between the sites. Nearest to the guest are 2 O at 1.99 Å and 4 O at 2.26 Å."}, "C": {"r2SCAN_energy_eV": 0.32, "is": "Ag on a site of Ti, with a displaced Ti atom 2.8 Å from it. Nearest to the guest are 6 O at 2.11 to 2.31 Å."}, "D": {"r2SCAN_energy_eV": 0.33, "is": "Ag between the sites. Nearest to the guest are 4 O at 1.99 to 2.18 Å and 1 O at 2.48 Å."}}, "hops": [{"hop": 1, "between": ["B", "B"], "largest_moves": "Ag by 1.5 Å", "r2SCAN_energies_along_it_eV": [0.05, 0.18, 0.43, 0.19, 0.05], "is_the_highest": true}], "a_sequence_of_hops_that_repeats": [1], "at_the_highest_saddle": "Nearest to the guest are 4 O at 2.06 to 2.07 Å.", "r2SCAN_top_of_the_lowest_path_found_that_passes_through_A_as_relaxed_eV": 0.58}, "r2SCAN_as_relaxed_by_sites_in_the_supercell_eV": {"72": 0.41, "270": 0.43, "72, for the larger cell's form and saddle": 0.33}, "structures": {"about": "The cells are the host's r²SCAN ones. The atoms are those within 4.5 Å of the guest, in Å from it, as r²SCAN relaxed them. The saddle needn't lie beside the lowest form.", "space_group": "P4_2/mnm (136)", "conventional_cell_ang": [[4.597, 0.0, 0.0], [0.0, 4.597, 0.0], [0.0, 0.0, 2.953]], "supercell_ang": [[13.791, 0.0, 0.0], [0.0, 13.791, 0.0], [0.0, 0.0, 14.767]], "lowest_form": ["Ag 0.00 0.00 0.00", "O 0.47 -0.28 1.92", "O 0.47 -0.29 -1.92", "O -2.02 -0.71 0.00", "O 1.05 2.07 0.00", "O 0.85 -2.42 0.00", "O 2.62 -0.63 0.00", "O -1.41 1.86 1.46", "O -1.41 1.86 -1.47", "Ti -0.67 2.73 0.00", "Ti 1.86 -1.67 1.52", "Ti 1.87 -1.66 -1.52", "Ti -0.56 0.80 2.94", "Ti -0.56 0.80 -2.94", "Ti -2.85 -1.52 1.46", "Ti -2.85 -1.52 -1.47", "O -1.43 -2.94 1.49", "O -1.43 -2.94 -1.49", "O -2.00 -0.58 2.94", "O -2.00 -0.58 -2.95", "O 0.88 2.18 2.95", "O 0.88 2.18 -2.95", "O 3.19 1.65 1.50", "O 3.19 1.65 -1.50", "Ti -0.56 -3.89 0.00", "Ti 1.96 3.09 -1.54", "Ti 1.96 3.10 1.53", "O 0.93 -2.54 3.00", "O 0.93 -2.54 -3.00", "O 2.74 -0.72 2.99", "O 2.74 -0.72 -2.99", "Ti 4.09 0.72 0.00", "O -3.79 2.15 0.00", "O 0.22 4.26 1.35", "O 0.35 -0.14 4.46", "O 0.35 -0.14 -4.47", "O 0.22 4.27 -1.36", "O -2.05 4.00 0.00"], "highest_saddle": ["Ag 0.00 0.00 0.00", "O 1.05 -1.62 -0.71", "O -1.06 1.62 -0.71", "O -1.63 -1.06 0.71", "O 1.63 1.06 0.71", "O -1.41 -0.87 -2.15", "O 0.87 -1.41 2.15", "O 1.41 0.87 -2.15", "O -0.87 1.41 2.15", "Ti -2.63 -0.03 -0.75", "Ti 2.63 0.03 -0.75", "Ti -0.02 2.63 0.76", "Ti 0.02 -2.63 0.76", "Ti 0.07 -2.37 -2.22", "Ti -0.06 2.37 -2.23", "Ti -2.38 -0.06 2.23", "Ti 2.38 0.07 2.23", "O 3.24 -0.90 0.77", "O -0.90 -3.24 -0.76", "O -3.24 0.90 0.77", "O 0.90 3.24 -0.76", "O 0.89 -1.39 -3.67", "O -0.89 1.40 -3.67", "O -1.40 -0.89 3.68", "O 1.39 0.89 3.68", "O -3.25 0.88 -2.27", "O 3.25 -0.88 -2.27", "O 0.88 3.25 2.27", "O -0.88 -3.25 2.27", "O 1.39 -3.82 0.76", "O -3.82 -1.40 -0.76", "O -1.40 3.82 0.76", "O 3.82 1.40 -0.76", "Ti -2.19 -0.05 -3.65", "Ti 2.20 0.05 -3.65", "Ti 0.05 -2.19 3.65", "Ti -0.05 2.20 3.65"]}, "notes_on_the_results": {"doubts": ["The test that the top is a first-order saddle didn't settle."]}, "warnings_in_any_run_including_those_set_aside": {"cutoff_below_recommended": "The cutoff of 420 eV is below the recommended 500 eV.", "lost_moment": "An atom or the cell lost its initial magnetic moment.", "changed_spin": "The magnetic moment of an atom or the cell changed by 0.1 Bohr magnetons between two SCF runs.", "changed_orbitals": "An atom's p, d or f electrons moved to other orbitals or atoms between two SCF runs.", "neb_electronic_states": "The barrier may be based on energies from two different electronic states.", "neb_end_point": "The last end point has a residual force of 0.0732 eV/Å, so the barrier from this end point is underestimated."}, "run_times": ["a first look at one charge, with several r²SCAN relaxations side by side, in our DFT code (73 atoms): 224 s on 16 vCPUs (AMD EPYC).", "a stretch of the search, which is many r²SCAN relaxations and elastic bands, in our DFT code, 2 runs (73 atoms): 1,528 to 6,623 s each on 16 vCPUs (AMD EPYC).", "r²SCAN single point, in our DFT code, 2 runs (73 atoms): 17 s each on 16 vCPUs (AMD EPYC).", "a stretch of the search, which is many r²SCAN relaxations and elastic bands, in our DFT code, 2 runs (271 atoms): 6,779 to 6,809 s each on 32 vCPUs (AMD EPYC).", "r²SCAN single point, at the higher cutoff and on the finer mesh, in our DFT code, 3 runs (271 atoms): 716 to 953 s each on 16 vCPUs (AMD EPYC).", "relaxations in r²SCAN and then in HSE06, in our DFT code, 2 runs (73 atoms): 124 to 163 s each on 16 vCPUs (AMD EPYC).", "elastic bands in r²SCAN and then in HSE06, with their ends' relaxations, in our DFT code (73 atoms): 645 s on 16 vCPUs (AMD EPYC).", "HSE06 single point, in our DFT code (73 atoms): 83 s on 16 vCPUs (AMD EPYC)."]}